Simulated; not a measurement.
{"fragment": "CHCCHCO", "formula": "C4H2O", "face": "RuAl(110)", "about": "Part of a network of reactions for the thermal atomic layer deposition of RuAl on itself. The slab was cut from the crystal at rev-vdW-DF2's lattice (a = 2.993 Å), and is 6.3 Å thick, with its lowest 50% of atoms held and Al and Ru outermost. In rev-vdW-DF2 its surface energy is 42% above that of the lowest face that was tried, (100), at chemical potentials midway between those of the film's equilibria with its two neighbouring solids. In rev-vdW-DF2's tests of this slab with Cl, CO and an adatom, a finer k-mesh than the energies' moved an energy of adsorption by up to 0.007 eV (0.4%), a wider cell (where the site was the same) by 0.01 eV (0.6%), and more held layers by 0.05 eV (2.7%), where the percentages are of those energies' mean size. The clean slab has no moment in rev-vdW-DF2, but r²SCAN+rVV10 has a magnetic state that is 1 meV an atom lower, which isn't used.", "method": "Plane-wave PAW DFT. rev-vdW-DF2 made the structures and vibrations, from starts that learned potentials proposed, and r²SCAN+rVV10, optB88-vdW and RPBE are single points on those structures. optB88-vdW is close kin to rev-vdW-DF2, so their agreement shows little, and RPBE has no dispersion, so it binds large fragments too weakly. A star marks what is adsorbed. Each fragment is alone in its cell on a clean face, where a film that grows is crowded and rough. Energies are electronic, with no zero-point energy unless they say so. The slab is Al32Ru32, with its lowest 32 atoms held, in a cell of 1.01 nm² by 22.5 Å, with a dipole correction. Its k-mesh is 2×2 shifted for structures and 3×3 for energies, which are extrapolated from a Gaussian smearing of 0.2 eV. Each energy had a search for lower electronic states. rev-vdW-DF2's also tested for a magnet, and the other methods have spin only where it found one. Free molecules and solids were relaxed in rev-vdW-DF2 too, in cells and meshes of their own, and each method has one cutoff for them and the slab. Atoms count as bonded within 1.22 times the sum of their covalent radii plus 0.1 Å, and hollows of different stacking aren't told apart. Wavenumbers are with the slab held still, so by the reduced mass the stretch of a bond to one of its atoms is too low, by up to about half where that atom is much the lighter.", "search": "The learned potential PET-MAD relaxed 112 starts, which were made by docking it at random sites. It then tried 96 changes to the lowest. Another learned potential relaxed 144 more starts. DFT relaxed 5 of the proposed structures.", "known_errors": ["Against 9 binding energies of H, O and small molecules on Ru, Rh and Ir, derived from measurements, the mean absolute error was 0.33 eV (29% of the mean size) in rev-vdW-DF2, 0.49 (43%) in r²SCAN+rVV10, 0.33 (29%) in optB88-vdW and 0.29 (25%) in RPBE. In rev-vdW-DF2, all of them were too strong. RPBE's error is mostly that of NH₃ and two alkanes, which it binds too weakly or not at all. In rev-vdW-DF2, 7 differences between them of over 0.2 eV (0.61 on average) were 25% off, and 100% had the right sign. So rev-vdW-DF2 missed our pass mark (0.2 eV and 25%, with differences under 50% off and 85% right in sign). Trends between faces are barely tested. No measured case had a halogen, a precursor or a large ligand, or was on Mo or a compound.", "A random 75 early fragments were searched again, about three times as hard and from another seed. In rev-vdW-DF2 that found a state over 0.1 eV lower (3% of a mean formation energy) in 6 of them, by at most 0.8 eV. The larger ones among them had had about 50 to 65 starts on PET-MAD, where later ones have 112."], "first_starts_that_became_something_else_on_PET-MAD": {"cyclo[C(O)CHCCH]*": 1, "CHCCH* + CO*": 1}, "adsorption_energy_eV": {"reaction": "CHCCHCO(g) → CHCCHCO*", "rev-vdW-DF2": -4.32, "r²SCAN+rVV10": -4.78, "optB88-vdW": -4.1, "RPBE": -2.89, "range": "1.89 eV, 47% of their mean size (0.68 eV without RPBE)", "signs": "agree"}, "formation_energy_eV": {"reaction": "4 CH4(g) + H2O(g) → CHCCHCO* + 8 H2(g)", "rev-vdW-DF2": 4.26, "r²SCAN+rVV10": 4.71, "optB88-vdW": 4.33, "RPBE": 5.92, "range": "1.66 eV, 35% of their mean size (0.45 eV without RPBE)", "signs": "agree"}, "desorption": {"about": "Whole, by detailed balance with an ideal gas, assuming that every collision sticks with no barrier, on 15 sites a nm². It may react sooner. The adsorbate's atoms vibrate harmonically on a rigid slab, with imaginary modes and those under 50 cm⁻¹ raised to that, which understates the entropy of what is loosely bound.", "°C": [200, 300, 400], "rev-vdW-DF2_zero_point_change_on_adsorbing_eV": 0.05, "free_energy_of_adsorption_at_10_Pa_eV": {"rev-vdW-DF2": [-2.78, -2.46, -2.14], "r²SCAN+rVV10": [-3.25, -2.93, -2.61], "optB88-vdW": [-2.56, -2.24, -1.92], "RPBE": [-1.36, -1.03, -0.72]}, "log10_rate_constant_per_s": {"rev-vdW-DF2": [-25.6, -17.7, -12.1], "r²SCAN+rVV10": [-30.6, -21.8, -15.6], "optB88-vdW": [-23.3, -15.8, -10.5], "RPBE": [-10.4, -5.1, -1.4], "range": [20.2, 16.7, 14.2], "range_without_RPBE": [7.3, 6.0, 5.1]}}, "in_rev-vdW-DF2": {"bonded": "C to 2 Al and 1 Ru (×2); C to 1 Ru; C to 1 Al and 2 Ru; O to 1 Al", "bonds_to_the_slab_Å": {"C1–Ru(s)": [2.08], "C1–Al(s)": [2.25, 2.38], "C3–Ru(s)": [2.08], "C3–Al(s)": [2.21, 2.32], "C4–Ru(s)": [2.21], "C6–Ru(s)": [2.04, 2.18], "C6–Al(s)": [2.35], "O7–Al(s)": [1.9]}, "own_bonds_Å": {"C1–H2": 1.1, "C1–C3": 1.38, "C3–C4": 1.43, "C4–H5": 1.09, "C4–C6": 1.43, "C6–O7": 1.34}, "bader_charge_e": -1.96, "bader_charges_e": {"C1": -0.49, "H2": 0.06, "C3": -0.63, "C4": -0.05, "H5": 0.08, "C6": 0.29, "O7": -1.22}, "work_function_eV": {"clean": 4.91, "with_it": 4.72}, "d_band_centre_of_the_bonded_atoms_when_clean_eV": -0.83, "largest_move_of_a_slab_atom_Å": 0.2, "wavenumbers_cm-1": "126 204 242 270 349 388 406 433 527 551 566 792 794 954 1021 1070 1163 1306 1492 2948 3056", "poses_and_their_eV_above_it_on_the_structures_mesh": [["C to 2 Al and 1 Ru (×2); C to 1 Ru; C to 1 Al and 2 Ru; O to 1 Al", 0.0], ["C to 1 Al and 2 Ru (×2); C to 1 Al and 1 Ru; O to 1 Ru", 0.17], ["C to 2 Al and 1 Ru (×2); C to 1 Ru (×2)", 0.27], ["C to 1 Al and 2 Ru; C to 2 Al and 2 Ru; C to 1 Ru; C to 2 Ru; O to 1 Al", 0.4]], "structure_Å": "C1 0.00 0.00 1.58; H2 -0.50 0.11 2.56; C3 1.11 -0.82 1.52; C4 1.89 -1.81 2.19; H5 2.57 -1.62 3.03; C6 1.86 -3.06 1.50; O7 2.63 -4.12 1.81; Al(s) -0.28 -1.52 -0.04; Al(s) 1.59 0.90 0.05; Ru(s) -1.01 0.94 0.03; Ru(s) 2.39 -1.53 0.05; Al(s) 3.43 -4.08 0.09; Ru(s) 0.68 -3.92 0.07"}, "run_times": ["a search for a fragment's poses with the learned potential PET-MAD (71 atoms): 953 s on 16 vCPUs (Intel Xeon).", "relaxations with a learned potential, and not DFT (71 atoms): 22 s on one shared H100.", "rev-vdW-DF2 relaxation of a slab, 6 runs (64 to 71 atoms): 22 to 144 s each on 16 vCPUs (AMD EPYC, Intel Xeon).", "rev-vdW-DF2 single point on a slab, with a search for lower electronic states, 3 runs (64 to 71 atoms): 40 to 663 s each on 16 vCPUs (Intel Xeon).", "r²SCAN+rVV10 single point on a slab, with a search for lower electronic states, 2 runs (64 to 71 atoms): 60 to 81 s each on 16 vCPUs (AMD EPYC).", "optB88-vdW single point on a slab, with a search for lower electronic states, 2 runs (64 to 71 atoms): 35 to 61 s each on 16 vCPUs (AMD EPYC, Intel Xeon).", "RPBE single point on a slab, with a search for lower electronic states, 2 runs (64 to 71 atoms): 22 to 31 s each on 16 vCPUs (Intel Xeon).", "rev-vdW-DF2 force constants of an adsorbate by finite differences in the DFT code, 2 runs (71 atoms): 145 to 402 s each on 16 vCPUs (AMD EPYC, Intel Xeon)."]}